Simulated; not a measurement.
{"formula": "Y2Be2FeSi2O10", "space_group": "P2_1/c", "property": "lattice thermal conductivity", "of": {"temperature_K": 300}, "method": {"name": "the phonons' Boltzmann equation with three-phonon, four-phonon and isotope scattering but none by spins, and wave-like tunnelling between branches, on forces from r²SCAN+U", "program": "The DFT code, phono3py 4.13 and FourPhonon 1.3, with our own scripts for the force constants", "known_error": "In our test of r²SCAN near 300 K on 44 crystals that are bonded in three dimensions, it lay typically 13% above single crystals' measured values and 50% above polycrystals', and one in ten was off by a factor of 2. None of those was a metal or a magnet, or held hydrogen."}, "notes": ["The crystal is taken as perfectly ordered, and any mixing of its elements on one kind of site, as in a solid solution, would usually lower the conductivity, and greatly if their masses differ widely.", "The conductivity is a mean over directions, for the perfect lattice as it is at 0 K, whether or not that survives to this temperature.", "The force constants were fitted to the forces in 70 randomly displaced supercells, with Born charges found by perturbation theory with PBEsol+U, on the crystal as relaxed in that, with a U of 3.5 eV on Fe.", "The forces are those of the antiferromagnetic state that was calculated, at 0 K. Heat that the spins carry is left out, and so is their scattering of phonons. That scattering would lower the lattice's part, above all where the spins are disordered. In our test at 300 K, MnF₂, MnO and MnTe, and NiO and Fe₂O₃ with a U, came out at 0.7 to 1.4 times their measured conductivities, but Cr₂O₃ at 3.4 times.", "The strongest bonds set the cubic forces' share, which says little of a loosely held atom.", "The carriers' medians are weighted by the heat that each mode carries, and that of the free path needn't be the product of the other two. These medians follow whichever modes still carry the heat, so more scattering can raise them.", "Branches are counted from the lowest at each wavevector.", "The phonons' mesh has 135 wavevectors, and a listed mode's share of the heat is that of all its equivalent wavevectors together. The modes nearest Γ also stand for the longer waves that the mesh misses, so their shares, and those of the lowest frequencies, depend on the mesh.", "Tunnelling between branches is in the conductivity, and is left out of the shares of the heat and of the medians.", "The heat capacity and the diffusivity too are the vibrations' alone.", "Wavevectors q are in the reciprocal axes of the conventional cell.", "The remaining notes are on the crystal's structure and ground state.", "In our tests on oxides, the gap in r²SCAN with a U missed measured ones by 0.5 eV on average, and was about as often too wide as too narrow.", "r²SCAN+U can choose the wrong magnetic order, or give one to a crystal that really has none."], "caution": "The crystal's structure or ground state is in some doubt; see the notes after the results.", "structure": {"cell": {"a": 4.747, "b": 7.499, "c": 9.944, "beta": 90.61}, "sites": [["Y", "4e", 0.0011, 0.1071, 0.6714], ["Be", "4e", 0.4648, 0.5867, 0.3346], ["Fe", "2a", 0, 0, 0], ["Si", "4e", 0.4814, 0.2201, 0.4222], ["O", "4e", 0.2013, 0.0874, 0.1674], ["O", "4e", 0.2389, 0.0851, 0.4706], ["O", "4e", 0.3079, 0.6521, 0.1954], ["O", "4e", 0.3143, 0.1073, 0.8579], ["O", "4e", 0.324, 0.7133, 0.4506]], "relaxed_in": "r²SCAN+U (U = 2.5 eV on Fe)", "starting_structure": "a calculated one from the Materials Project"}, "values": {"conductivity_W_per_m_K": 6.2, "conductivity_by_axis_W_per_m_K": {"a": 6.7, "b": 5.7, "c": 6.1}, "principal_conductivities_W_per_m_K": [5.7, 5.7, 7.1], "isotopically_pure_conductivity_W_per_m_K": 6.2, "conductivity_in_100_nm_grains_W_per_m_K": 4.3, "conductivity_by_axis_within_one_100_nm_grain_W_per_m_K": {"a": 4.3, "b": 4.0, "c": 4.6}, "frequency_below_which_heat_is_carried_in_100_nm_grains_cm-1": {"50%": 94, "90%": 328}, "percent_of_heat_by_the_lowest_three_branches_in_100_nm_grains": 57, "lattice_thermal_diffusivity_mm2_per_s": 2.4, "isochoric_heat_capacity_MJ_per_m3_K": 2.61, "heat_carriers": {"median_free_path_nm": 42, "median_speed_km_per_s": 4.0, "median_lifetime_ps": 9.6, "percent_of_heat_capacity_that_carries_half_the_heat": 0.62}, "frequency_below_which_heat_is_carried_cm-1": {"50%": 74, "90%": 236}, "percent_of_heat_by_frequency_cm-1": {"0 to 50": 13, "50 to 100": 52, "100 to 150": 16, "150 to 200": 6, "200 to 250": 3, "250 to 300": 2, "300 to 350": 1, "350 to 400": 1, "400 to 450": 1, "over 450": 4}, "percent_of_heat_by_branch": {"1": 23, "2": 30, "3": 16, "4": 3, "5": 3, "6": 4, "7 to 102": 20}, "modes_that_carry_the_most_heat": [{"branch": 3, "at": "q = (1/9, 0, 0)", "equivalent_wavevectors": 2, "frequency_cm-1": 63, "speed_km_per_s": 8.0, "lifetime_ps": 22, "percent_of_heat": 6.2}, {"branch": 1, "at": "q = (1/9, 1/5, 0)", "equivalent_wavevectors": 4, "frequency_cm-1": 53, "speed_km_per_s": 4.2, "lifetime_ps": 27, "percent_of_heat": 4.3}, {"branch": 2, "at": "q = (0, 1/5, 0)", "equivalent_wavevectors": 2, "frequency_cm-1": 42, "speed_km_per_s": 4.6, "lifetime_ps": 32, "percent_of_heat": 3.7}, {"branch": 2, "at": "q = (1/9, 1/5, 0)", "equivalent_wavevectors": 4, "frequency_cm-1": 54, "speed_km_per_s": 4.4, "lifetime_ps": 20, "percent_of_heat": 3.5}, {"branch": 3, "at": "q = (0, 1/5, 0)", "equivalent_wavevectors": 2, "frequency_cm-1": 66, "speed_km_per_s": 7.1, "lifetime_ps": 13, "percent_of_heat": 3.4}, {"branch": 2, "at": "q = (1/9, 0, 0)", "equivalent_wavevectors": 2, "frequency_cm-1": 36, "speed_km_per_s": 4.5, "lifetime_ps": 39, "percent_of_heat": 3.4}, {"branch": 1, "at": "q = (0, 0, 1/3)", "equivalent_wavevectors": 2, "frequency_cm-1": 50, "speed_km_per_s": 4.3, "lifetime_ps": 23, "percent_of_heat": 3.1}, {"branch": 3, "at": "q = (1/9, 1/5, 0)", "equivalent_wavevectors": 4, "frequency_cm-1": 88, "speed_km_per_s": 6.8, "lifetime_ps": 6.5, "percent_of_heat": 2.7}], "heat_capacity_weighted_anharmonic_linewidth_percent_of_frequency": 1.5, "cubic_forces_at_classical_thermal_displacements_percent_of_harmonic": 13, "four_phonon_percent_of_heat_carrying_phonons_scattering": 5, "tunnelling_percent_of_conductivity": 10}, "ground_state": {"method": "r²SCAN+U", "program": "dft", "energy_above_hull_meV_per_atom": 0, "magnetic_order": "antiferromagnetic", "kind_of_order_is_decided_in_this_method": false}, "notes_on_the_results": {"notes": ["The direction of the lowest principal value lies 32° from c.", "The conductivity would be 5% higher without four-phonon scattering, and unchanged in the relaxation-time approximation.", "Our own correction for the longest sound waves, which phono3py's mesh samples poorly, gives 18% of the conductivity.", "The grains' walls are taken to scatter every phonon. The conductivity in grains includes 0.62 W/(m K) of tunnelling, which was calculated again with the walls' scattering added to the modes' widths. The values by axis within one grain include tunnelling.", "Tunnelling isn't calculated again for the mean values without four-phonon scattering and with one isotope of each element, but is held at 0.61 W/(m K).", "By the fitted force constants, the lowest optical mode at Γ is 101 cm⁻¹, with 72% of its kinetic energy on Y and 16% on O; and the lowest mode of the waves that double the cell, at q = (0, 0, 1/2), is 71 cm⁻¹, with 51% of its kinetic energy on Y, 27% on O and 10% on Fe. A mode can be low because its atoms are heavy, so these shares needn't show which atom is held most loosely.", "A separate calculation of its harmonic spectrum, by frozen waves, found no imaginary mode at its own wavevectors.", "The remaining notes are on the crystal's structure and ground state.", "The magnetic order is undecided, since the lowest states are too close to rank with confidence.", "The gap depends on the order: in r²SCAN+U and on the same k-points, another state, with a net moment of 4.0 μB per formula unit, has a gap that is 0.09 eV narrower."]}, "run_times": {"this_property": ["Drawing of randomly displaced supercells: 6 s on 4 vCPUs (AMD EPYC).", "r²SCAN+U single point, 74 runs (spin-polarised): from 24 s (102 atoms, 3 k-points) to 2.2 min (170 atoms, 6 k-points) on 16 vCPUs (AMD EPYC), summing to 67 min.", "PBEsol+U single point, 3 runs (34 atoms, spin-polarised): from 11 s (30 k-points) to 34 s (108 k-points) on 16 vCPUs (AMD EPYC), summing to 58 s.", "PBEsol+U search for the lowest filling of the orbitals (34 atoms, 12 k-points, spin-polarised, light settings): 54 s on 4 vCPUs (AMD EPYC).", "PBEsol+U relaxation (34 atoms, 30 k-points, spin-polarised, 6 steps): 26 s on 16 vCPUs (AMD EPYC).", "PBEsol+U single point with band energies, 2 runs (34 atoms, 108 k-points, spin-polarised): 28 s (bands at 14 k-points) and 48 s (bands at 104 k-points) on 16 vCPUs (AMD EPYC).", "PBEsol+U DFPT permittivity and Born charges with their ground state (34 atoms, 30 k-points, further k-points of its own for the field's response, spin-polarised): 87 s on 16 vCPUs (AMD EPYC).", "phono3py and FourPhonon, phonon Boltzmann transport with three-phonon scattering and randomly sampled four-phonon processes, after a fit of force constants to given forces (34 atoms, 135 three-phonon q-points): 16 min on 16 vCPUs (AMD EPYC).", "Together these used 23 vCPU-hours."]}}